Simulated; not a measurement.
{"formula": "MoTe2", "space_group": "P6_3/mmc", "property": "a dopant's or impurity's charge states, levels and formation energy", "of": {"defect": "Na on Mo's site"}, "series": ["Guests on Mo's site in MoTe2 (P6_3/mmc)", "Na on Mo's site in different crystals"], "results": {"r²SCAN+rVV10": {"method": {"name": "r²SCAN+rVV10 supercell at one k-point, searched from several starting structures in PBEsol, corrected for its size, and set against HSE06's band edges, with the energies of the states that are stable or nearly so from a larger supercell of 114 atoms at four k-points", "program": "VASP 6.6.1 for the supercells and the alignment of the band edges, and our DFT code for the host's permittivities, gap in HSE06 and competing phases, with our own scripts for the search, the relaxations and the size correction", "known_error": "As it's run here, against 16 measured levels of s and p elements on a site (12 in Si or Ge), this method was 0.09 eV off on average, or 7% of the gap (34% at worst), where guessing mid-gap is 31% off. That passed our mark. It gave no value for 2 more. The tests of the method as it's run here weren't blind: the calculation, and our rules for which values count, were refined after results on those cases had been seen, though nothing was fitted to them. Formation energies were checked only for 8 interstitial 3d metals in Si, and were 0.43 eV (16%) from measured ones on average, and mostly too low.", "formation_energies": "They are VASP's, all raised by 0.04 eV, which is our DFT code's difference from it on single points at a charge of −1, each with its own elements. That is because VASP's PAW files here are lighter."}, "values": {"host_band_gap_in_HSE06_eV": 1.19, "stable_charges": [1, 0, -1, -2, -3], "transition_levels": [{"charges": "+1/0", "above_valence_band_eV": 0.14, "below_conduction_band_eV": 1.05}, {"charges": "0/-1", "above_valence_band_eV": 0.41, "below_conduction_band_eV": 0.78}, {"charges": "-1/-2", "above_valence_band_eV": 0.68, "below_conduction_band_eV": 0.51}, {"charges": "-2/-3", "above_valence_band_eV": 1.09, "below_conduction_band_eV": 0.1}], "formation_energy_with_fermi_level_at_valence_band_top_eV": {"+1": 3.8, "0": 3.94, "-1": 4.34, "-2": 5.02, "-3": 6.11, "-4": 7.51}, "formation_energy_with_fermi_level_in_mid_gap_eV": 3.75, "growth_for_these_energies": {"favours_the_defect": "most", "chemical_potentials_from_elements_at_0_K_eV": {"Na": -1.61, "Mo": -0.75}, "in_equilibrium_with": ["solid NaTe₃ from the Materials Project", "solid Na₂Te from the Materials Project"]}, "unpaired_electrons": {"+1": 0, "0": null, "-1": null, "-2": 3, "-3": 2}, "capture_of_a_carrier": {"check_of_the_relaxation_energy": {"method": "r²SCAN+rVV10 in VASP, on its own structures, corrected for each cell's size", "in_the_first_supercell_at_one_k_point_eV": 0.05, "in_114_atoms_with_four_k_points_eV": 0.04}, "charge_before": -2, "captures": "hole", "zero_phonon_line_eV": 0.68, "relaxation_energy_eV": 0.05, "mean_phonon_energy_meV": null, "huang_rhys_factor": null, "classical_barrier_to_nonradiative_capture_eV": null, "emission_peak_if_radiative_eV": 0.63, "emission_width_at_300_K_eV": 0.12}}, "bader_charges": {"method": "Bader's partition of r²SCAN+rVV10's density in our DFT code, on VASP's structures and spins, in units of e. They are usually much smaller than formal charges.", "by_the_cell's_charge": {"+1": {"guest": 0.79, "atom_that_it_replaces": 0.68, "nearest_neighbours": [{"element": "Mo", "count": 2, "mean_charge": 0.7, "in_the_perfect_crystal": 0.68}, {"element": "Te", "count": 6, "mean_charge": -0.35, "in_the_perfect_crystal": -0.34}]}, "0": {"guest": 0.79, "atom_that_it_replaces": 0.68, "nearest_neighbours": [{"element": "Mo", "count": 2, "mean_charge": 0.68, "in_the_perfect_crystal": 0.68}, {"element": "Te", "count": 6, "mean_charge": -0.39, "in_the_perfect_crystal": -0.34}]}, "−1": {"guest": 0.79, "atom_that_it_replaces": 0.68, "nearest_neighbours": [{"element": "Te", "count": 6, "mean_charge": -0.45, "in_the_perfect_crystal": -0.34}]}, "−2": {"guest": 0.79, "atom_that_it_replaces": 0.68, "nearest_neighbours": [{"element": "Te", "count": 6, "mean_charge": -0.49, "in_the_perfect_crystal": -0.34}]}, "−3": {"guest": 0.79, "atom_that_it_replaces": 0.68, "nearest_neighbours": [{"element": "Te", "count": 6, "mean_charge": -0.54, "in_the_perfect_crystal": -0.34}]}}}, "second_code": {"method": "Our DFT code repeated the stable states in r²SCAN+rVV10 as single points on VASP's structures and spins, with its own PAW files and its own energies of the elements. It then searched each for a lower electronic state, with the spin free and the atoms held. The structures, the band edges, any change in a larger supercell and any hydrogen-like estimate are taken from the first calculation, so those aren't checked.", "levels_above_valence_band": {"(+1/0)": {"VASP_eV": 0.14, "dft_eV": 0.14, "difference_as_percent_of_the_gap": 0.4}, "(0/−1)": {"VASP_eV": 0.41, "dft_eV": 0.41, "difference_as_percent_of_the_gap": 0.2}, "(−1/−2)": {"VASP_eV": 0.68, "dft_eV": 0.68, "difference_as_percent_of_the_gap": 0.7}, "(−2/−3)": {"VASP_eV": 1.09, "dft_eV": 1.09, "difference_as_percent_of_the_gap": 0.4}}, "formation_energy_from_the_elements_in_mid_gap": {"VASP_eV": 2.84, "dft_eV": 2.89}, "search_by_charge": {"+1": "It found no state more than 0.05 eV lower.", "0": "It found no state more than 0.05 eV lower.", "−1": "It found no state more than 0.05 eV lower.", "−2": "It found no state more than 0.05 eV lower.", "−3": "It found no state more than 0.05 eV lower."}}, "g0w0": {"method": "Our DFT code ran G₀W₀ from r²SCAN, without spin–orbit coupling, on the host's own cell, with a k-mesh of 5×5×2, and on the defect's closed shells, with the supercell's 54 sites and one k-point. A closed shell's quasiparticle gives the level with the atoms held, and our own code corrects that for the cell's size, taking its charge as a point. It also adds the change that treating the layers as dielectric slabs makes to r²SCAN+rVV10's level in that cell. VASP's energy of the relaxation that follows is added where an electron leaves, and subtracted where one arrives. A level that takes several electrons at once is the mean of its steps. These levels weren't converged in the cell's size or checked against measurements, and a d or f level can depend strongly on the functional from which G₀W₀ starts.", "host's_gap_eV": 1.09, "levels": {"(+1/0)": {"r²SCAN+rVV10's_level_as_percent_of_HSE06's_gap": 12, "G₀W₀'s_level_above_its_valence_band_eV": 0.03, "as_percent_of_its_gap": 3, "steps": [{"from_charge": 1, "to_charge": 0, "G₀W₀'s_level_with_the_atoms_held_eV": 0.37, "r²SCAN+rVV10's_relaxation_energy_eV": 0.05, "change_in_a_larger_supercell_eV": -0.28}]}}}}, "HSE06": {"method": {"name": "HSE06 supercell at one k-point, with the atoms relaxed from where r²SCAN+rVV10 left them after a search in PBEsol, and corrected for its size, with r²SCAN+rVV10's changes of energy in a larger supercell of 114 atoms at four k-points", "program": "Our DFT code, after the semilocal runs in VASP 6.6.1, with our own scripts for the search, the relaxations and the size correction", "known_error": "As it's run here, against 18 measured levels of s and p elements on a site (13 in Si or Ge), this method was 0.08 eV off on average, or 9% of the gap (36% at worst), and mostly too high, where guessing mid-gap is 32% off. That passed our mark. The tests of the method as it's run here weren't blind: the calculation, and our rules for which values count, were refined after results on those cases had been seen, though nothing was fitted to them."}, "values": {"host_band_gap_eV": 1.21, "stable_charges": [0, -1, -2, -3], "transition_levels": [{"charges": "0/-1", "above_valence_band_eV": 0.3, "below_conduction_band_eV": 0.9}, {"charges": "-1/-2", "above_valence_band_eV": 0.54, "below_conduction_band_eV": 0.67}, {"charges": "-2/-3", "above_valence_band_eV": 0.99, "below_conduction_band_eV": 0.22}], "capture_of_a_carrier": {"check_of_the_relaxation_energy": {"method": "r²SCAN+rVV10 in VASP, on its own structures, corrected for each cell's size", "in_the_first_supercell_at_one_k_point_eV": 0.01, "in_114_atoms_with_four_k_points_eV": 0.06}, "charge_before": -1, "captures": "electron", "zero_phonon_line_eV": 0.67, "relaxation_energy_eV": 0.06, "mean_phonon_energy_meV": null, "huang_rhys_factor": null, "classical_barrier_to_nonradiative_capture_eV": null, "emission_peak_if_radiative_eV": 0.61, "emission_width_at_300_K_eV": 0.13}}}, "DD-RSH-CAM": {"method": {"name": "DD-RSH-CAM supercell at one k-point, with the atoms relaxed from where r²SCAN+rVV10 left them after a search in PBEsol, and corrected for its size, with r²SCAN+rVV10's changes of energy in a larger supercell of 114 atoms at four k-points", "program": "Our DFT code, after the semilocal runs in VASP 6.6.1, with our own scripts for the search, the relaxations and the size correction", "known_error": "As it's run here, against 16 measured levels of s and p elements on a site (13 in Si or Ge), this method was 0.10 eV off on average, or 10% of the gap (42% at worst), and mostly too high, where guessing mid-gap is 31% off. That passed our mark. It gave no value for 2 more. The tests of the method as it's run here weren't blind: the calculation, and our rules for which values count, were refined after results on those cases had been seen, though nothing was fitted to them."}, "values": {"host_band_gap_eV": 1.14, "stable_charges": null, "transition_levels": [{"charges": "0/-1", "above_valence_band_eV": null, "below_conduction_band_eV": null}, {"charges": "-1/-2", "above_valence_band_eV": null, "below_conduction_band_eV": null}, {"charges": "-2/-3", "above_valence_band_eV": null, "below_conduction_band_eV": null}]}}}, "formation_energy_from_the_elements_in_mid_gap": {"about": "The guest comes from its element at 0 K, and any atom that it replaces returns to its own, so no compound limits their chemical potentials. The Fermi level is in the middle of HSE06's gap, and each method has its own lowest charge there. The elements have r²SCAN's structures and magnetic orders in each method, but for weak moments and moves worth under 0.05 eV, and any change that r²SCAN found in a larger supercell is added in each. Unless it's noted otherwise, the r²SCAN and rev-vdW-DF2 values are VASP's, shifted by our DFT code's difference from it on single points in r²SCAN. The HSE06 value comes from the same code and supercells as its levels, with no dispersion forces. The rev-vdW-DF2 value comes from single points in VASP on r²SCAN's structures and spins, at each charge within 0.5 eV of the lowest in r²SCAN. HSE06's and rev-vdW-DF2's formation energies haven't been checked against measurements. The charge in mid-gap is −1 in r²SCAN+rVV10, −2 in HSE06, −2 in rev-vdW-DF2. HSE06's value rests on elemental Mo, and a hybrid is poorly suited to a metal with partly filled d bands.", "r²SCAN+rVV10": {"program": "VASP, shifted towards our DFT code", "charge": -1, "energy_eV": 2.89}, "HSE06": {"program": "our DFT code", "charge": -2, "energy_eV": 3.09, "by_charge_with_fermi_level_at_valence_band_top_eV": {"0": 3.45, "−1": 3.76, "−2": 4.3, "−3": 5.29}}, "rev-vdW-DF2": {"program": "VASP, shifted towards our DFT code", "charge": -2, "energy_eV": 2.95}, "agreement": {"on_the_sign": "they agree", "spread_eV": 0.2, "spread_as_percent_of_the_mean_size": 7}}, "explaining_quantities": {"about": "These are for the first supercell, and the charges that came out stable, except those whose energy is only an estimate. Each functional relaxes from the last one's structure, and stops once it's predicted to gain under 8 meV more (16 in r²SCAN, after its first step), so distances may be a few hundredths of an Å off its own minimum, or still the last one's. One k-point can split bonds that should be equal, by as much as 6% for a soft centre in a narrow gap, and so a splitting of that size doesn't show a real distortion. A guest's move off its site may be false too. Orbitals are Kohn–Sham ones at the supercell's one k-point, which misses the band edges, and count from that functional's own valence-band top with no correction for the cell's charge, so they aren't transition levels. The nearest atoms needn't all be bonded.", "host_band_edges_on_r²SCAN+rVV10's_structure_with_the_mean_potentials_aligned": {"r²SCAN+rVV10": {"valence_band_top_eV": 0.0, "conduction_band_bottom_eV": 0.86}, "HSE06": {"valence_band_top_eV": -0.25, "conduction_band_bottom_eV": 0.94}}, "host_static_permittivity_in_r²SCAN_principal_values": [8.9, 20.4, 20.4], "r²SCAN+rVV10": {"moments_and_shares": "within VASP's atomic spheres", "nearest_atoms_of_the_replaced_atom_Å": {"Te": [2.71, 2.71, 2.72, 2.72, 2.72, 2.72]}, "by_charge": {"+1": {"no_atom_moved_in_this_functional": true, "nearest_atoms_Å": {"Te": [2.88, 2.88, 2.89, 2.89, 2.92, 2.93], "Mo": [3.34, 3.35]}, "guest_off_its_site_Å": 0.34, "largest_move_of_a_host_atom_Å": 0.35, "the_cell's_moment_μB": 0, "highest_filled_orbital": {"eV": -0.05, "percent_on_the_guest": 0}, "lowest_empty_orbital": {"eV": 0.2, "percent_on_the_guest": 0}}, "0": {"is_settled": false, "nearest_atoms_Å": {"Te": [2.86, 2.86, 2.86, 2.87, 2.93, 2.93], "Mo": [3.33, 3.35]}, "guest_off_its_site_Å": 0.37, "largest_move_of_a_host_atom_Å": 0.31, "the_cell's_moment_μB": 1, "moment_on_the_guest_μB": 0.0, "highest_filled_orbital": {"eV": 0.12, "percent_on_the_guest": 0}, "lowest_empty_orbital": {"eV": 0.31, "percent_on_the_guest": 0}}, "-1": {"is_settled": false, "nearest_atoms_Å": {"Te": [2.85, 2.86, 2.86, 2.86, 2.9, 2.91], "Mo": [3.5, 3.52]}, "guest_off_its_site_Å": 0.15, "largest_move_of_a_host_atom_Å": 0.2, "the_cell's_moment_μB": 4, "moment_on_the_guest_μB": 0.0, "highest_filled_orbital": {"eV": 0.24, "percent_on_the_guest": 0}, "lowest_empty_orbital": {"eV": 0.49, "percent_on_the_guest": 0}}, "-2": {"nearest_atoms_Å": {"Te": [2.85, 2.85, 2.86, 2.86, 2.9, 2.9], "Mo": [3.52, 3.55]}, "guest_off_its_site_Å": 0.16, "largest_move_of_a_host_atom_Å": 0.21, "the_cell's_moment_μB": 3, "moment_on_the_guest_μB": 0.0, "highest_filled_orbital": {"eV": 0.48, "percent_on_the_guest": 0}, "lowest_empty_orbital": {"eV": 0.63, "percent_on_the_guest": 0}}, "-3": {"nearest_atoms_Å": {"Te": [2.87, 2.87, 2.87, 2.87, 2.88, 2.88]}, "guest_off_its_site_Å": 0.08, "largest_move_of_a_host_atom_Å": 0.19, "the_cell's_moment_μB": 2, "moment_on_the_guest_μB": 0.0, "highest_filled_orbital": {"eV": 0.6, "percent_on_the_guest": 0}, "lowest_empty_orbital": {"eV": 0.93, "percent_on_the_guest": 0}}}}, "HSE06": {"moments_and_shares": "Hirshfeld's and Voronoi's, in our DFT code", "nearest_atoms_of_the_replaced_atom_Å": {"Te": [2.7, 2.7, 2.71, 2.71, 2.71, 2.71]}, "by_charge": {"0": {"nearest_atoms_Å": {"Te": [2.87, 2.87, 2.87, 2.88, 2.93, 2.93], "Mo": [3.51, 3.53]}, "guest_off_its_site_Å": 0.17, "largest_move_of_a_host_atom_Å": 0.27, "the_cell's_moment_μB": 3, "moment_on_the_guest_μB": 0.05, "highest_filled_orbital": {"eV": -0.01, "percent_on_the_guest": 2}, "lowest_empty_orbital": {"eV": 0.5, "percent_on_the_guest": 4}}, "-1": {"nearest_atoms_Å": {"Te": [2.85, 2.85, 2.86, 2.86, 2.9, 2.91], "Mo": [3.49, 3.51]}, "guest_off_its_site_Å": 0.17, "largest_move_of_a_host_atom_Å": 0.23, "the_cell's_moment_μB": 4, "moment_on_the_guest_μB": 0.05, "highest_filled_orbital": {"eV": 0.29, "percent_on_the_guest": 4}, "lowest_empty_orbital": {"eV": 0.83, "percent_on_the_guest": 3}}, "-2": {"nearest_atoms_Å": {"Te": [2.84, 2.85, 2.86, 2.86, 2.9, 2.91], "Mo": [3.51]}, "guest_off_its_site_Å": 0.18, "largest_move_of_a_host_atom_Å": 0.23, "the_cell's_moment_μB": 3, "moment_on_the_guest_μB": 0.03, "highest_filled_orbital": {"eV": 0.44, "percent_on_the_guest": 4}, "lowest_empty_orbital": {"eV": 0.99, "percent_on_the_guest": 3}}, "-3": {"nearest_atoms_Å": {"Te": [2.86, 2.87, 2.87, 2.87, 2.88, 2.88]}, "guest_off_its_site_Å": 0.08, "largest_move_of_a_host_atom_Å": 0.21, "the_cell's_moment_μB": 2, "moment_on_the_guest_μB": 0.01, "highest_filled_orbital": {"eV": 0.7, "percent_on_the_guest": 3}, "lowest_empty_orbital": {"eV": 1.36, "percent_on_the_guest": 1}}}}, "DD-RSH-CAM": {"moments_and_shares": "Hirshfeld's and Voronoi's, in our DFT code", "nearest_atoms_of_the_replaced_atom_Å": {"Te": [2.7, 2.7, 2.71, 2.71, 2.71, 2.71]}, "by_charge": {"0": {"is_settled": false, "nearest_atoms_Å": {"Te": [2.87, 2.87, 2.88, 2.88, 2.93, 2.93], "Mo": [3.5, 3.52]}, "guest_off_its_site_Å": 0.17, "largest_move_of_a_host_atom_Å": 0.27, "the_cell's_moment_μB": 3, "moment_on_the_guest_μB": 0.05, "highest_filled_orbital": {"eV": 0.05, "percent_on_the_guest": 4}, "lowest_empty_orbital": {"eV": 0.49, "percent_on_the_guest": 4}}, "-1": {"is_settled": false, "nearest_atoms_Å": {"Te": [2.85, 2.86, 2.86, 2.86, 2.91, 2.91], "Mo": [3.49, 3.51]}, "guest_off_its_site_Å": 0.17, "largest_move_of_a_host_atom_Å": 0.23, "the_cell's_moment_μB": 4, "moment_on_the_guest_μB": 0.04, "highest_filled_orbital": {"eV": 0.3, "percent_on_the_guest": 4}, "lowest_empty_orbital": {"eV": 0.8, "percent_on_the_guest": 3}}, "-2": {"is_settled": false, "nearest_atoms_Å": {"Te": [2.84, 2.85, 2.86, 2.86, 2.9, 2.91], "Mo": [3.51, 3.55]}, "guest_off_its_site_Å": 0.18, "largest_move_of_a_host_atom_Å": 0.23, "the_cell's_moment_μB": 3, "moment_on_the_guest_μB": 0.03, "highest_filled_orbital": {"eV": 0.43, "percent_on_the_guest": 4}, "lowest_empty_orbital": {"eV": 0.94, "percent_on_the_guest": 3}}, "-3": {"is_settled": false, "nearest_atoms_Å": {"Te": [2.87, 2.87, 2.87, 2.87, 2.88, 2.88]}, "guest_off_its_site_Å": 0.08, "largest_move_of_a_host_atom_Å": 0.21, "the_cell's_moment_μB": 2, "moment_on_the_guest_μB": 0.01, "highest_filled_orbital": {"eV": 0.65, "percent_on_the_guest": 3}, "lowest_empty_orbital": {"eV": 1.29, "percent_on_the_guest": 1}}}}}, "structure": {"host": {"relaxed_in": "r²SCAN+rVV10", "relaxed_by": "our DFT code", "cell": {"a": 3.542, "c": 14.181}, "sites": [["Mo", "2c", "1/3", "2/3", 0.25], ["Te", "4f", "1/3", "2/3", 0.6235]], "starting_structure": "a measured one from the Crystallography Open Database"}, "defect_in_r²SCAN+rVV10": {"supercell_vectors_Å": [[10.627, 0.0, 0.0], [5.313, 9.203, 0.0], [0.0, 0.0, 14.181]], "the_16_nearest_atoms_from_the_guest_by_charge_Å": {"+1": [["Te", -0.43, 2.18, -1.83], ["Te", 1.67, -1.48, -1.82], ["Te", -0.43, 2.17, 1.86], ["Te", 1.67, -1.48, 1.84], ["Te", -2.01, -1.18, -1.77], ["Te", -2.0, -1.17, 1.79], ["Mo", 1.37, 3.04, 0.02], ["Mo", 3.33, -0.35, 0.01], ["Mo", -2.23, 3.12, 0.02], ["Mo", 1.6, -3.51, 0.01], ["Mo", -3.86, -0.17, 0.02], ["Mo", -2.06, -3.28, 0.01], ["Te", 3.15, 1.81, -1.7], ["Te", 3.15, 1.81, 1.73], ["Te", -3.86, 1.87, -1.78], ["Te", -3.85, 1.88, 1.82]], "0, not settled": [["Te", -0.44, 2.12, 1.86], ["Te", -0.44, 2.13, -1.86], ["Te", 1.63, -1.46, -1.85], ["Te", 1.63, -1.46, 1.85], ["Te", -2.02, -1.18, -1.76], ["Te", -2.03, -1.18, 1.76], ["Mo", 1.36, 3.04, 0.0], ["Mo", 3.33, -0.36, 0.0], ["Mo", -2.24, 3.1, 0.0], ["Mo", 1.58, -3.5, 0.0], ["Mo", -3.92, -0.21, 0.01], ["Mo", -2.13, -3.31, 0.0], ["Te", 3.13, 1.8, -1.71], ["Te", 3.13, 1.79, 1.72], ["Te", -3.87, 1.85, -1.78], ["Te", -3.87, 1.85, 1.79]], "-1, not settled": [["Te", -0.15, 2.13, 1.9], ["Te", 1.77, -1.21, -1.89], ["Te", -0.15, 2.14, -1.89], ["Te", 1.78, -1.22, 1.88], ["Te", -1.96, -1.15, 1.81], ["Te", -1.96, -1.15, -1.81], ["Mo", 1.59, 3.12, 0.0], ["Mo", 3.51, -0.2, -0.01], ["Mo", -1.88, 3.09, 0.0], ["Mo", 1.74, -3.2, -0.01], ["Mo", -3.75, -0.13, -0.01], ["Mo", -1.97, -3.22, 0.0], ["Te", 3.37, 1.93, 1.73], ["Te", 3.37, 1.94, -1.74], ["Te", -3.65, 1.95, 1.77], ["Te", -3.65, 1.96, -1.78]], "-2": [["Te", -0.15, 2.13, -1.88], ["Te", -0.15, 2.13, 1.89], ["Te", 1.78, -1.23, 1.87], ["Te", 1.79, -1.23, -1.87], ["Te", -1.96, -1.17, -1.79], ["Te", -1.96, -1.16, 1.8], ["Mo", 1.59, 3.14, 0.0], ["Mo", 3.54, -0.24, 0.0], ["Mo", -1.91, 3.09, 0.0], ["Mo", 1.74, -3.25, 0.0], ["Mo", -3.77, -0.14, 0.01], ["Mo", -1.97, -3.24, 0.0], ["Te", 3.35, 1.91, -1.71], ["Te", 3.35, 1.9, 1.72], ["Te", -3.65, 1.93, -1.76], ["Te", -3.65, 1.94, 1.77]], "-3": [["Te", -0.07, 2.17, -1.88], ["Te", 1.84, -1.15, 1.87], ["Te", -0.07, 2.16, 1.89], ["Te", 1.84, -1.16, -1.88], ["Te", -1.91, -1.12, -1.84], ["Te", -1.91, -1.12, 1.84], ["Mo", 1.65, 3.19, 0.0], ["Mo", 3.61, -0.19, 0.0], ["Mo", -1.83, 3.15, 0.0], ["Mo", 1.81, -3.18, 0.0], ["Mo", -3.7, -0.1, 0.0], ["Mo", -1.91, -3.17, 0.0], ["Te", 3.42, 1.96, -1.71], ["Te", 3.42, 1.96, 1.71], ["Te", -3.58, 1.99, 1.76], ["Te", -3.58, 1.99, -1.76]]}}}, "notes": {"on all the methods": ["Charges from +3 to −5 were calculated, in a supercell of 54 atoms whose images lie 10.6 Å apart. There, at one mean-value k-point, away from Γ, VASP relaxed 83 defect structures with PBEsol, and then, with r²SCAN+rVV10, the best at each charge that the defect held. A relaxation stops, often at its first step in the second functional, once it is predicted to gain under 4 meV more in the first or 8 meV in the second (16 after its first step), and that gain is counted. One that runs out of steps may have up to 50 meV left. The size correction (after Kumagai and Oba) uses a static permittivity of 9 to 20 by axis. That correction takes the crystal as uniform, and served for the search's comparisons of sites, structures and spins in PBEsol and r²SCAN+rVV10, and for relaxation energies. For the formation energies and levels it was then replaced, in each functional and supercell, by a like correction for a Gaussian charge in a stack of dielectric slabs, one for each layer, with 0.5 Å of vacuum between them and the same overall permittivities. That includes a dipole across the nearest gap between layers, whose size was matched to the far atoms' potentials. None of the tests against measurements used the slabs. Of the structures in PBEsol, 40 began from random distortions, at charges of +1, 0, −1, −2, −3 and −4. Where PBEsol left other forms near the best there, the lowest few were relaxed in r²SCAN+rVV10 too. That stage found no clearly lower state that is counted. Since the first supercell's size can decide between close structures, two more of them, at charges of +1 and 0, were relaxed in r²SCAN+rVV10 in a larger one too. No clearly lower state came of that.", "Only the nearest neighbours are listed, so longer bonds may be left out.", "Every value leaves out spin–orbit coupling, which in r²SCAN+rVV10 hardly changes the host's gap.", "The host was relaxed with its symmetry kept. On a coarser k-mesh that both codes took, VASP's gap with the supercell's PAW files differs from our DFT code's in HSE06 by −0.004 eV (−0.3%), and in DD-RSH-CAM by +0.008 eV (+0.7%).", "DD-RSH-CAM's share of exact exchange comes from the electronic permittivity in r²SCAN, and wasn't made self-consistent. Fitted to the screening in the random-phase approximation on r²SCAN's bands, its inverse range is 1.32 Å⁻¹.", "The search can still miss a lower structure. In 91 settled defects of a random sample, twelve further random starting structures at each charge that they held lowered the least energy at some Fermi level by over 0.1 eV in 11, in r²SCAN's first supercell. The median of those falls was 0.4 eV (17% of the gap), and the largest 1.9 eV. Counting unstable charges too, 27 of 424 states fell by over 0.1 eV. This record's values include no such further random structures.", "To scale any error here, 0.1 eV is 8.4% of this crystal's gap in HSE06. The tests and other runs of ours that the methods' notes cite mostly used earlier builds of the programs."], "on r²SCAN+rVV10": ["Aligned by the mean electrostatic potential, HSE06's valence-band top lies 0.25 eV below r²SCAN+rVV10's, and its conduction-band bottom 0.08 eV above r²SCAN+rVV10's, whose gap is 0.86 eV with the supercell's settings. Unless it is said below, a deep level stays put while those edges move, so its depth changes by that edge's shift.", "With r²SCAN+rVV10, VASP also relaxed the states that are stable or nearly so in a larger supercell, of 114 atoms whose images lie 15.4 Å apart, and corrected them likewise. That changed their energies by +0.32 eV at +1, +0.04 eV at 0, −0.07 eV at −1, −0.28 eV at −2, −0.29 eV at −3 and −0.34 eV at −4. In that cell they and the perfect crystal were last relaxed with four k-points in place of one, which by itself changed their energies by up to 0.03 eV. The results include those changes, while the structures and the relaxation that follows a capture are the first cell's. Any other charge takes the change of the nearest one that was repeated. Counting from the valence-band top, the first cell alone gave (+1/0) at 0.42 eV; (0/−1) at 0.52 eV; (−1/−2) at 0.88 eV; (−2/−3) at 1.10 eV. A still larger cell might move (+1/0), (0/−1) and (−1/−2) by up to as much again, either way.", "At a charge of −3, with two unpaired electrons and 73% of the atoms' spin on four Mo, it has 6 Te at 2.87 Å, where Mo had 6 Te at 2.72 Å. At a charge of −2, with three unpaired electrons and 66% of the atoms' spin on four Mo, it has 6 Te at 2.85 to 2.90 Å, where Mo had 6 Te at 2.72 Å. At a charge of −1, with four unpaired electrons and 75% of the atoms' spin on six Mo, it has 6 Te at 2.85 to 2.91 Å, where Mo had 6 Te at 2.72 Å. At a charge of 0, with one unpaired electron and 72% of the atoms' spin on four Mo, it has 6 Te at 2.86 to 2.93 Å and 2 Mo at 3.34 Å, where Mo had 6 Te at 2.72 Å and 1 Mo at 3.54 Å, and lies 0.4 Å off the site. At a charge of +1, it has 6 Te at 2.88 to 2.93 Å and 2 Mo at 3.34 Å, where Mo had 6 Te at 2.72 Å and 1 Mo at 3.54 Å, and lies 0.3 Å off the site.", "At a charge of −2 the defect can capture a hole from the valence-band top, which frees 0.68 eV. The atoms then move, by 1.2 amu^½ Å in mass-weighted distance, and give 0.05 eV to phonons, so the emission peaks at 0.63 eV. They relax too little within the cell for the phonons' energy to be told from noise, but by a classical estimate the band is 0.12 eV wide at half its height at 300 K. As it came, that energy is 20 meV, for a Huang–Rhys factor of 2.5, which is only for information. The two states' parabolas cross 2.0 eV up, which is the classical barrier to capture without light. Any error in HSE06's gap passes into these energies. With so little relaxation the barrier can't be told from noise either. In our tests of an earlier version of this method in GaN, emission peaks were 0.15 to 0.9 eV too low, or 4 to 26% of its gap.", "Each layer's mean position in its plane was held, since in a supercell one defect can make whole layers slide, as it couldn't in a large crystal. The spin isn't settled, since in the first supercell, with three unpaired electrons the charge of 0 lies only about 0.03 eV higher than with one; and with two unpaired electrons the charge of −1 lies only about 0.05 eV higher than with four. That near the conduction-band bottom, and at so high a charge, (−2/−3) may not lie in the gap at all, given the error of the correction for the cell's size.", "These numbers aren't settled, and are only for information. With the Fermi level at the valence-band top, the formation energy came out at 9.27 eV at a charge of −5.", "The size correction reaches 1.7 eV in the first supercell, so the energy at a charge of −4 is less sure. The level (+1/0) lies inside r²SCAN's own valence band, and would leave the gap if it moved with that edge to HSE06's.", "The chemical potentials rest on energies at 0 K in r²SCAN+rVV10, by our DFT code, of the elements, the host and any competing phases, each relaxed within its symmetry and searched for lower magnetic states in small cells. Those phases were picked from lists of known and predicted crystals by earlier calculations and learned potentials' estimates, so one may have been missed. Unmeasured cells that seem to be only the host with a little of the guest weren't counted.", "This Na has no valence electron left to give once the defect's charge is −3, so at +1 the further holes are on the host's atoms."], "on HSE06": ["Our DFT code then relaxed the perfect cell and ten of the defect's structures in HSE06, on the same lattice but without dispersion forces. The perfect cell's atoms moved by up to 0.02 Å, which gained 0.13 eV, and the defect's structures were given the same moves beforehand. The valence-band top and the gap of 1.21 eV are HSE06's by our DFT code for the crystal's own cell, whose atoms were relaxed likewise, but on a k-mesh and with its symmetry kept. That widened the gap by 0.02 eV.", "At each structure's end our DFT code searched for a lower electronic state, with the net spin free. The atoms were held in that search, so it can miss a state that is lower only once they have moved. At a charge of +1 it found a state 0.08 eV lower, with a net moment of 0.0 μB, which isn't counted, since the host's atoms take moments in it. At a charge of −5 it found a state 0.42 eV lower, with a net moment of 2.0 μB, which isn't counted, since the host's atoms take moments in it.", "With r²SCAN+rVV10, VASP also relaxed the states that are stable or nearly so in a larger supercell, of 114 atoms whose images lie 15.4 Å apart, and corrected them likewise. That changed their energies by +0.32 eV at +1, +0.04 eV at 0, −0.07 eV at −1, −0.28 eV at −2, −0.29 eV at −3 and −0.34 eV at −4. In that cell they and the perfect crystal were last relaxed with four k-points in place of one, which by itself changed their energies by up to 0.03 eV. HSE06 wasn't run in that cell, and its energies at those charges are given the same changes. A still larger cell might move a level by up to as much again, either way. Any other charge takes the change of the nearest one that was repeated.", "As the Fermi level rises through the gap, the defect's charge goes from 0 to −1, then −2, then −3. (0/−1) lies 0.30 eV above the valence-band top and 0.90 eV below the conduction-band bottom. (−1/−2) lies 0.54 eV above the valence-band top and 0.67 eV below the conduction-band bottom. (−2/−3) lies 0.99 eV above the valence-band top and 0.22 eV below the conduction-band bottom. No positive state was found to be stable in the gap (though the crossing (+1/0) lies only 0.09 eV inside the valence band).", "Counting from the valence-band top, the study from r²SCAN+rVV10's energies, in HSE06's gap of 1.19 eV on r²SCAN's structure, has (+1/0) at 0.14 eV; (0/−1) at 0.41 eV; (−1/−2) at 0.68 eV; (−2/−3) at 1.09 eV.", "At a charge of −3, with two unpaired electrons and 79% of the atoms' spin on five Mo, it has 6 Te at 2.87 Å, where Mo had 6 Te at 2.71 Å. At a charge of −2, with three unpaired electrons and 66% of the atoms' spin on five Mo, it has 6 Te at 2.84 to 2.91 Å, where Mo had 6 Te at 2.71 Å. At a charge of −1, with four unpaired electrons, it has 6 Te at 2.85 to 2.91 Å, where Mo had 6 Te at 2.71 Å. At a charge of 0, with three unpaired electrons and 60% of the atoms' spin on six Mo, it has 6 Te at 2.87 to 2.93 Å, where Mo had 6 Te at 2.71 Å.", "The defect's own relaxation in HSE06 gained 0.01 eV at +1, 0.06 eV at 0, 0.02 eV at −1, 0.02 eV at −2, 0.02 eV at −3, 0.03 eV at −4 and 0.01 eV at −5.", "At a charge of −1 the defect can capture an electron from the conduction-band bottom, which frees 0.67 eV. The atoms then move, by 1.5 amu^½ Å in mass-weighted distance, and give 0.06 eV to phonons, so the emission peaks at 0.61 eV. They relax too little within the cell for the phonons' energy to be told from noise, but by a classical estimate the band is 0.13 eV wide at half its height at 300 K. As it came, that energy is 20 meV, for a Huang–Rhys factor of 2.8, which is only for information. The two states' parabolas cross 1.7 eV up, which is the classical barrier to capture without light. Any error in HSE06's gap passes into these energies. With so little relaxation the barrier can't be told from noise either. This hybrid's light, as it's calculated here, wasn't checked against measurement.", "Each layer's mean position in its plane was held, since in a supercell one defect can make whole layers slide, as it couldn't in a large crystal. That near the conduction-band bottom, and at so high a charge, (−2/−3) may not lie in the gap at all, given the error of the correction for the cell's size."], "on DD-RSH-CAM": ["Our DFT code then relaxed the perfect cell and ten of the defect's structures in DD-RSH-CAM, on the same lattice but without dispersion forces. The perfect cell's atoms moved by up to 0.02 Å, which gained 0.09 eV, and the defect's structures were given the same moves beforehand. The valence-band top and the gap of 1.14 eV are DD-RSH-CAM's by our DFT code for the crystal's own cell, whose atoms were relaxed likewise, but on a k-mesh and with its symmetry kept. That widened the gap by 0.01 eV. DD-RSH-CAM's share of exact exchange falls from 100% at short range to 6% at long range, which is the inverse of the crystal's electronic permittivity, and is half way between at 0.4 Å. Where a band edge is made of d levels whose shell isn't full, DD-RSH-CAM's gap can be far too wide: by 1 to 3 eV in the monoxides from MnO to NiO (Liu et al., 2020, J. Phys.: Condens. Matter 32, 015502). In our tests it is 0.7 eV too wide in TiO₂, whose shell is empty, and in LiCoO₂, whose cobalt has no moment, it is 6.5 eV where HSE06 gives 4.2.", "At each structure's end our DFT code searched for a lower electronic state, with the net spin free. The atoms were held in that search, so it can miss a state that is lower only once they have moved. At a charge of +1 that search didn't finish. At a charge of −5 that search didn't finish.", "With r²SCAN+rVV10, VASP also relaxed the states that are stable or nearly so in a larger supercell, of 114 atoms whose images lie 15.4 Å apart, and corrected them likewise. That changed their energies by +0.32 eV at +1, +0.04 eV at 0, −0.07 eV at −1, −0.28 eV at −2, −0.29 eV at −3 and −0.34 eV at −4. In that cell they and the perfect crystal were last relaxed with four k-points in place of one, which by itself changed their energies by up to 0.03 eV. DD-RSH-CAM wasn't run in that cell, and its energies at those charges are given the same changes. A still larger cell might move a level by up to as much again, either way. Any other charge takes the change of the nearest one that was repeated.", "As the Fermi level rises through the gap, the defect's charge seems to go from 0 to −1, then −2, then −3. (0/−1) isn't settled, and came out 0.32 eV above the valence-band top and 0.82 eV below the conduction-band bottom. (−1/−2) isn't settled, and came out 0.52 eV above the valence-band top and 0.62 eV below the conduction-band bottom. (−2/−3) isn't settled, and came out 0.97 eV above the valence-band top and 0.17 eV below the conduction-band bottom. No positive state was found to be stable in the gap (though the crossing (+1/0) lies only 0.10 eV inside the valence band).", "Counting from the valence-band top, the study from r²SCAN+rVV10's energies, in HSE06's gap of 1.2 eV, has (+1/0) at 0.14 eV; (0/−1) at 0.41 eV; (−1/−2) at 0.68 eV; (−2/−3) at 1.09 eV. That puts (+1/0) 1.05 eV, (0/−1) 0.78 eV, (−1/−2) 0.51 eV and (−2/−3) 0.10 eV below HSE06's conduction-band bottom.", "At a charge of −3, with two unpaired electrons and 76% of the atoms' spin on five Mo, it has 6 Te at 2.87 Å, where Mo had 6 Te at 2.71 Å. At a charge of −2, with three unpaired electrons and 65% of the atoms' spin on five Mo, it has 6 Te at 2.84 to 2.91 Å, where Mo had 6 Te at 2.71 Å. At a charge of −1, with four unpaired electrons and 75% of the atoms' spin on seven Mo, it has 6 Te at 2.85 to 2.91 Å, where Mo had 6 Te at 2.71 Å. At a charge of 0, with three unpaired electrons and 63% of the atoms' spin on six Mo, it has 6 Te at 2.87 to 2.93 Å and 1 Mo at 3.50 Å, where Mo had 6 Te at 2.71 Å and 1 Mo at 3.54 Å.", "The defect's own relaxation in DD-RSH-CAM gained 0.00 eV at +1, 0.06 eV at 0, 0.02 eV at −1, 0.02 eV at −2, 0.02 eV at −3, 0.03 eV at −4 and 0.00 eV at −5.", "The following capture's numbers are only for information, and aren't settled, since its level isn't. At a charge of −1 the defect can capture an electron from the conduction-band bottom, which frees 0.62 eV. The atoms then move, by 1.4 amu^½ Å in mass-weighted distance, and give 0.05 eV to phonons, so the emission peaks at 0.57 eV. They relax too little within the cell for the phonons' energy to be told from noise, but by a classical estimate the band is 0.12 eV wide at half its height at 300 K. As it came, that energy is 20 meV, for a Huang–Rhys factor of 2.5, which is only for information. The two states' parabolas cross 1.6 eV up, which is the classical barrier to capture without light. Any error in DD-RSH-CAM's gap passes into these energies.", "Each layer's mean position in its plane was held, since in a supercell one defect can make whole layers slide, as it couldn't in a large crystal. That near the conduction-band bottom, and at so high a charge, (−2/−3) may not lie in the gap at all, given the error of the correction for the cell's size."]}, "run_times": ["HSE06 single point, with a search for lower states, in our DFT code (54 atoms): 1,432 s on 8 vCPUs (Intel Xeon).", "HSE06 relaxation, with a search for lower states, in our DFT code, 11 runs (54 atoms): 411 to 9,680 s each on 8 vCPUs (AMD EPYC, Intel Xeon).", "HSE06 band edges of the host in our DFT code (6 atoms): 5 s on 16 vCPUs (AMD EPYC).", "HSE06 relaxation of the host's own cell in our DFT code (6 atoms): 12 s on 8 vCPUs (AMD EPYC).", "HSE06 band edges of the host in our DFT code (6 atoms): 23 s on 8 vCPUs (Intel Xeon).", "DD-RSH-CAM single point, with a search for lower states, in our DFT code (54 atoms): 838 s on 8 vCPUs (Intel Xeon).", "DD-RSH-CAM relaxation, with a search for lower states, in our DFT code, 11 runs (54 atoms): 408 to 8,898 s each on 8 vCPUs (AMD EPYC, Intel Xeon).", "DD-RSH-CAM band edges of the host in our DFT code (6 atoms): 8 s on 16 vCPUs (AMD EPYC).", "DD-RSH-CAM relaxation of the host's own cell in our DFT code (6 atoms): 12 s on 8 vCPUs (AMD EPYC).", "DD-RSH-CAM band edges of the host in our DFT code (6 atoms): 22 s on 8 vCPUs (Intel Xeon).", "HSE06 single point, with a search for lower states, in our DFT code (54 atoms): 42 s on one H100.", "DD-RSH-CAM single point, with a search for lower states, in our DFT code (54 atoms): 33 s on one H100.", "HSE06 single point of a reference in our DFT code, 2 runs (1 atoms): 11 to 14 s each on 8 vCPUs (AMD EPYC).", "r²SCAN+rVV10 single point, with a search for lower states, in our DFT code, 6 runs (54 atoms): 531 to 1,162 s each on 8 vCPUs (AMD EPYC, Intel Xeon).", "r²SCAN+rVV10 single point of a reference in our DFT code, 2 runs (1 atoms): 4 to 5 s each on 8 vCPUs (AMD EPYC, Intel Xeon).", "G₀W₀ of the host in our DFT code (6 atoms): 19 s on 16 vCPUs (AMD EPYC).", "G₀W₀ of a doped supercell in our DFT code (54 atoms): 369 s on 16 vCPUs (Intel Xeon)."]}